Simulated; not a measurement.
{"formula": "Ba4YMo3O12", "space_group": "Immm", "property": "refractive index and optical absorption", "method": {"name": "r²SCAN+U by independent particles, moved to HSE06's gap, without excitons, local fields, phonons or spin–orbit coupling", "program": "dft", "known_error": "We have no test on magnets, and in our tests on 54 other crystals with direct gaps over 1.2 eV, it missed the refractive index measured below the gap by 3% on average."}, "notes": ["In a magnet one shift for all transitions is crude, and those within an ion's own shell, which colour many such crystals, are missing.", "The onsets share the error of HSE06's gap. In our one test on a magnet of a 4d or 5d metal HSE06's gap was about 2 eV wider than the measured one, and in 44 magnetic insulators of 3d metals it missed by 0.7 eV on average.", "The remaining notes are on the crystal's structure and ground state.", "The gap in r²SCAN+U may be too narrow, but a U on Mo or W can also open a gap in a crystal that is really a metal.", "r²SCAN+U can choose the wrong magnetic order, or give one to a crystal that really has none.", "With a U, an order of the d orbitals can distort a crystal far more than it really does."], "caution": "Some of these results are doubtful; see the notes after them.", "values": {"refractive_index_at_long_wavelengths": 2.48, "electronic_permittivity": 6.17, "refractive_index_at_589_nm": 2.79, "refractive_index_at_589_nm_by_polarisation": {"along a": 3.57, "along b": 2.5, "along c": 2.1}, "birefringence_at_long_wavelengths": 0.132, "birefringence_at_589_nm": 1.47, "abbe_number": null, "onset_of_direct_absorption_at_1_per_μm_eV": 1.23, "onset_above_band_gap_eV": 0.19, "onset_of_direct_absorption_at_10_per_μm_eV": 1.52, "direct_absorption_at_589_nm_per_μm": 16, "efficiency_of_an_ideal_solar_cell_0.5_μm_thick_by_direct_absorption_percent": 23.3}, "structure": {"cell": {"a": 8.256, "b": 8.275, "c": 8.354}, "sites": [["Ba", "8k", 0.25, 0.25, 0.25], ["Y", "2a", 0, 0, 0], ["Mo", "2b", 0, 0.5, 0.5], ["Mo", "2c", 0.5, 0.5, 0], ["Mo", "2d", 0.5, 0, 0.5], ["O", "4e", 0.2639, 0, 0], ["O", "4f", 0.2376, 0.5, 0], ["O", "4g", 0, 0.2627, 0], ["O", "4h", 0, 0.2484, 0.5], ["O", "4i", 0, 0, 0.2654], ["O", "4j", 0.5, 0, 0.2561]], "relaxed_in": "r²SCAN+U (U = 2.7 eV on Mo)", "starting_structure": "a calculated one from the Alexandria database"}, "ground_state": {"method": "r²SCAN+U", "program": "dft", "energy_above_hull_meV_per_atom": 17, "magnetic_order": "antiferromagnetic"}, "notes_on_the_results": {"notes": ["Every transition is moved up by 0.11 eV, which makes the least direct gap 1.18 eV, as in HSE06. The band gap in HSE06 is 1.04 eV, and without phonons nothing is absorbed between the two. The calculated cell, of 40 atoms, is nearly 8 copies of a smaller one, whose bands it folds together, so the least direct gap here may be an indirect gap of that smaller cell.", "The transition across r²SCAN+U's least direct gap is weak: its Kane energy 2|p|²/m is 0.10 eV, as a mean over polarisations (0.31 along a, 0.00 along b and 0.00 along c). The first transition at that point whose mean Kane energy is 1 eV or more lies 2.15 eV higher.", "Some polarisation reaches 1 per μm at 1.18 eV, and at 1.88 eV all of them do, a spread of 0.69 eV. By axis, it is first reached at 1.18 eV along a, 1.88 eV along b and 1.80 eV along c. In between, the strongest absorption falls back to 0.94 per μm, at 1.41 eV.", "Up to 8 eV, the mean ε₂, smoothed by 0.1 eV, has 5 peaks, of which the lowest in energy and the most prominent are 2.1 at 1.6 eV, 4.7 at 2.2 eV, 4.5 at 5.5 eV and 5.7 at 7.5 eV.", "Light of 589 nm lies above the direct gap, so the index there is the real part of a complex one, which we haven't tested and which can change fast with the wavelength. The mean index doesn't rise from 656 nm to 486, where it is 3.19 and 2.13, so it has no Abbe number.", "Sunlight (AM1.5G) offers 46.0 mA/cm² above the band gap of 1.04 eV, of which a film 500 nm thick on a mirror, with no reflection at its front, absorbs 34.0 by direct transitions. With only the radiative loss of a perfect absorber with that gap, a film's efficiency would be 23.3%.", "HSE06 can hold up moments and open a false gap in a compound of a 4d or 5d metal that is really a metal, as many ruthenates and molybdates are.", "The remaining notes are on the crystal's structure and ground state.", "The crystal's relaxation began in space group Im-3m with 20 atoms in the primitive cell, and didn't keep that symmetry."]}, "run_times": {"this_property": ["HSE06 single point with band energies, 2 runs (40 atoms, 3×3×3 k-mesh, bands at 7 k-points, spin-polarised): 2.3 min each on 32 vCPUs (Intel Xeon).", "PBEsol+U single point, 2 runs (40 atoms, 4 k-points, spin-polarised): 15 to 19 s each on 4 vCPUs (Intel Xeon).", "PBEsol+U search for the lowest filling of the orbitals (40 atoms, 4 k-points, spin-polarised, light settings): 4.6 min on 4 vCPUs (Intel Xeon).", "r²SCAN+U single point with independent-particle optics (40 atoms, 96 k-points, 48-point k-mesh for the optics, 366 bands, k·p interpolation between the k-points, spin-polarised): 4.9 min on 16 vCPUs (Intel Xeon).", "r²SCAN+U single point with independent-particle optics (40 atoms, 96 k-points, 1 k-point for the optics, 132 empty bands, spin-polarised): 50 s on 16 vCPUs (AMD EPYC).", "Together these used 4.4 vCPU-hours."]}}